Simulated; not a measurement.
{"formula": "ZnBeS2", "space_group": "R3m", "property": "refractive index and optical absorption", "method": {"name": "r²SCAN by independent particles, moved to HSE06's gap, without excitons, local fields, phonons or spin–orbit coupling", "program": "dft", "known_error": "In our tests on 54 crystals with direct gaps over 1.2 eV, it missed the refractive index measured below the gap by 3% on average, while Abbe numbers were about a quarter too high, and absorption near the edge was often only half the measured."}, "notes": ["The onsets share the error of HSE06's gap. In our tests on 150 semiconductors to which it gave 1 to 4 eV, HSE06 missed the measured gap by 0.3 eV on average, and was up to about 1 eV too narrow in ionic ones.", "The remaining notes are on the crystal's structure and ground state.", "The gap in r²SCAN is typically 20 to 30% too narrow, by our tests."], "structure": {"cell": {"a": 3.629, "c": 17.867}, "sites": [["Zn", "3a", 0, 0, 0], ["Be", "3a", 0, 0, 0.4994], ["S", "3a", 0, 0, 0.1297], ["S", "3a", 0, 0, 0.6162]], "relaxed_in": "r²SCAN", "starting_structure": "a calculated one from the Materials Project"}, "values": {"refractive_index_at_long_wavelengths": 2.26, "electronic_permittivity": 5.09, "refractive_index_at_589_nm": 2.32, "refractive_index_at_589_nm_by_polarisation": {"across c": 2.31, "along c": 2.35}, "birefringence_at_long_wavelengths": 0.032, "birefringence_at_589_nm": 0.036, "abbe_number": 27, "onset_of_direct_absorption_at_1_per_μm_eV": 4.54, "onset_above_band_gap_eV": 0.65, "onset_of_direct_absorption_at_10_per_μm_eV": 5.4, "direct_absorption_at_589_nm_per_μm": 0, "efficiency_of_an_ideal_solar_cell_0.5_μm_thick_by_direct_absorption_percent": 0.0}, "ground_state": {"method": "r²SCAN", "program": "dft", "energy_above_hull_meV_per_atom": 51, "magnetic_order": "none"}, "notes_on_the_results": {"notes": ["Every transition is moved up by 0.62 eV, which makes the least direct gap 4.49 eV, as in HSE06. The band gap in HSE06 is 3.89 eV, and without phonons nothing is absorbed between the two.", "The transition across r²SCAN's least direct gap, at Γ, is allowed: its Kane energy 2|p|²/m is 7.29 eV, as a mean over polarisations (11 across c and 0.00 along c). That is summed over the 2 transitions within about 0.03 eV of the lowest.", "Some polarisation reaches 1 per μm at 4.51 eV, and at 4.86 eV all of them do, a spread of 0.34 eV. By axis, it is first reached at 4.51 eV across c and 4.86 eV along c.", "Up to 11 eV, the mean ε₂, smoothed by 0.1 eV, has a peak of 17 at 7.4 eV."]}, "run_times": {"this_property": ["HSE06 single point with band energies (4 atoms, 108 k-points, bands at 1 k-point): 5 s on 16 vCPUs (AMD EPYC).", "r²SCAN single point with independent-particle optics, 2 runs (4 atoms, 256 k-points): 5 s (1 k-point for the optics, 9 empty bands) and 20 s (15 empty bands, k·p interpolation between the k-points) on 4 vCPUs (Intel Xeon 6975P-C).", "Together these used 3.0 vCPU-minutes."]}}